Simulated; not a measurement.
{"formula": "Bi2O2Se", "space_group": "I4/mmm", "property": "surface energy and band edges", "of": {"face": "(1 0 3)", "termination": "O, with Bi at 0.54 Å beneath it as cut"}, "method": {"name": "r²SCAN on a slab, with HSE06 for the band edges that are marked so", "program": "dft", "known_error": "In our tests on ten faces, ionisation energies were on average 0.4 eV off in HSE06 and 0.8 in r²SCAN, and up to 1.1 and 1.7 too low (MgO), and seven faces' affinities 0.3 and 0.4 eV off on average, and up to 0.9 and 1.2; the surface energy is untested."}, "notes": ["The cut breaks 12.1 Bi–Se (3.30 Å) and 6.1 Bi–O (2.32 Å) bonds per nm², for the two new faces together.", "The slab is bare and stoichiometric. A learned potential (PET-OMat) chose its cut and starting positions, from which r²SCAN relaxed it, with its middle held. A reconstruction may have been missed.", "The remaining notes are on the crystal's structure and ground state.", "Without spin–orbit coupling, the gap in r²SCAN of a compound of Pb, Bi or Po can be far wider than the real one, as it is in PbTe and Bi₂Te₃.", "With spin–orbit coupling a gap in r²SCAN is usually too narrow, so it needn't be nearer the real one than the gap without."], "values": {"surface_energy_J_per_m2": 0.48, "ionisation_energy_eV": 4.98, "electron_affinity_eV": 4.15, "ionisation_energy_hse06_eV": 5.18, "electron_affinity_hse06_eV": 4.08, "gap_at_face_eV": 0.84, "tensile_surface_stress_averaged_over_directions_N_per_m": -0.3, "outer_atoms_move_out_from_slab_middle_A": {"O": -0.05}}, "measured": ["Measured on Bi2O2Se (I4/mmm): ionisation energy 5.1 eV (n-type, valence band level)."], "structure": {"cell": {"a": 3.893, "c": 12.287}, "sites": [["Bi", "4e", 0, 0, 0.3524], ["O", "4d", 0, 0.5, 0.25], ["Se", "2a", 0, 0, 0]], "relaxed_in": "r²SCAN", "starting_structure": "a calculated one from the Materials Project", "slab": {"atoms": 40, "thickness_A": 22.6, "surface_cell": {"a": 3.89, "b": 8.7, "gamma": 102.9}}}, "ground_state": {"method": "r²SCAN", "program": "dft", "energy_above_hull_meV_per_atom": 0, "magnetic_order": "none"}, "notes_on_the_results": {"notes": ["The values leave out spin–orbit coupling, which takes the crystal's gap from 0.84 to 0.58 eV, and can move both band edges."]}, "run_times": {"this_property": ["The learned potential PET-OMat, first guess at the structure, which DFT may not use (5 atoms): 10 s on 4 vCPUs (AMD EPYC).", "The learned potential PET-OMat, screening and relaxations of candidate slabs, 3 runs (at most 128 atoms): from 34 s (1 face) to 90 s (12 faces) on 16 vCPUs (Intel Xeon), summing to 2.7 min.", "r²SCAN relaxation in a fixed cell, 5 runs (cell with vacuum): from 54 s (20 atoms, 36 k-points, 7 steps) to 4.5 min (40 atoms, 18 k-points, 7 steps) on 16 vCPUs (AMD EPYC), summing to 12 min.", "r²SCAN single point, 6 runs (cell with vacuum): from 16 s (20 atoms, 64 k-points) to 86 s (40 atoms, 32 k-points) on 16 vCPUs, summing to 4.1 min.", "r²SCAN single point, 4 runs: from 6 s (5 atoms, 384 k-points) to 23 s (20 atoms, 15 k-points, cell with vacuum) on 4 vCPUs (AMD EPYC), summing to 54 s.", "r²SCAN single point with band energies, 2 runs (cell with vacuum): 80 s (30 atoms, 64 k-points, bands at 32 k-points) and 3.0 min (40 atoms, 32 k-points, bands at 35 k-points) on 16 vCPUs (AMD EPYC).", "r²SCAN single point with band energies, 2 runs (5 atoms, bands at 1 k-point): 3 s (147 k-points) and 3 s (243 k-points) on 4 vCPUs (AMD EPYC).", "HSE06 single point with band energies (5 atoms, 147 k-points, bands at 4 k-points): 20 s on 16 vCPUs (AMD EPYC).", "HSE06 single point, 2 runs (cell with vacuum): 5.7 min (20 atoms, 15 k-points) and 13 min (30 atoms, 10 k-points) on 16 vCPUs (AMD EPYC).", "Together these used 12 vCPU-hours.", "These runs were for 3 cuts of its faces together."]}}